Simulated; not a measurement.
{"formula": "SrCuTeO5", "space_group": "C2/c", "property": "band gap", "method": {"name": "HSE06, without phonons or spin–orbit coupling, but for the values that name the coupling", "program": "dft", "known_error": "In our tests on nine magnetic oxides of copper, HSE06's gap was always wider than the measured one, by 1.4 eV on average."}, "notes": ["Whether the gap is direct is judged in the zone of the magnetic cell, which is twice as large as the crystal's primitive cell and folds its bands.", "Excitations within a partly filled d shell can absorb light far below this gap.", "That is with the moments along c, and is only an estimate, since a magnet's band edges may be other states in the two methods.", "The remaining notes are on the crystal's structure and ground state.", "r²SCAN can choose the wrong magnetic order, or give one to a crystal that really has none."], "structure": {"cell": {"a": 6.322, "b": 9.508, "c": 7.354, "beta": 108.95}, "sites": [["Sr", "4e", 0, 0.3339, 0.25], ["Cu", "4e", 0, 0.6801, 0.25], ["Te", "4a", 0, 0, 0], ["O", "4e", 0, 0.0691, 0.25], ["O", "8f", 0.0773, 0.1905, 0.5818], ["O", "8f", 0.1882, 0.4559, 0.9381]], "relaxed_in": "r²SCAN", "starting_structure": "a calculated one from the Alexandria database"}, "values": {"band_gap_eV": 3.17, "gap_type": "indirect", "least_direct_gap_eV": 3.25, "band_gap_with_spin_orbit_eV": 3.16, "sizes_of_the_largest_moments_within_atomic_spheres_μB": {"Cu": 0.76}}, "ground_state": {"method": "r²SCAN", "program": "dft", "energy_above_hull_meV_per_atom": 55, "band_gap_eV": 0.9, "band_gap_with_spin_orbit_eV": 0.89, "magnetic_order": "antiferromagnetic"}, "notes_on_the_results": {"notes": ["The gap with spin–orbit coupling is HSE06's, less the 0.01 eV that the coupling takes from the gap in r²SCAN on this structure."]}, "run_times": {"this_property": ["HSE06 single point with band energies (32 atoms, 24 k-points, bands at 6 k-points, spin-polarised): 1.7 min on 16 vCPUs (AMD EPYC)."]}}